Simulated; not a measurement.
{"formula": "ScRu2Si", "space_group": "Fm-3m", "property": "orbital make-up of the electronic states", "method": {"name": "r²SCAN, with Löwdin's projections of the states", "program": "our DFT code", "known_error": "In our tests on 61 crystals, our DFT code and VASP agreed within 0.05 eV on a centre and 1 point on a share nine times in ten, but another choice of orbitals often changes a share by 10 to 60% of itself, and typically moves a centre by 0.1 eV, or by 0.3 for an early metal's d and 0.7 for a metal's p."}, "notes": ["Our DFT code projects the states on free atoms' orbitals, made orthogonal by Löwdin's method, and our own script averages over energy, so counts and shares are approximate.", "A shell's centre is the mean energy of the middle 80% of its filled states, over all its element's atoms, and its marks are the means around their 10% and 90% points. Its count includes its share of the bonds, so a formally empty shell has one too.", "Energies are from the Fermi level, and states are counted down to −12 eV, or −17 for Sc 3d and Si 3p. A shell may have gaps between its marks, so its centre is a mean and needn't be a level. Weight in a distant band can pull a mark far out, and the centre too.", "Densities of states are of both spins, and are converged to about 5%, except beside narrow peaks and in dips. Those at the Fermi level are averaged over about 0.1 eV, so beside a steep edge they take in its tail.", "The rest of the states lies in shells that aren't named, such as most elements' outer s, or in no orbital, as between the atoms. Most metals' empty p shells aren't projected on, so their neighbours' counts and shares take in part of that weight.", "The d shell of Sc is wide enough to take in part of the neighbours' states, so its weight in the filled states and at the Fermi level can be too high."], "structure": {"cell": {"a": 6.081}, "sites": [["Sc", "4a", 0, 0, 0], ["Ru", "8c", 0.25, 0.25, 0.25], ["Si", "4b", 0.5, 0.5, 0.5]], "relaxed_in": "r²SCAN", "starting_structure": "a calculated one from the Alexandria database"}, "values": {"filled_shells": {"Sc 3d": {"electrons_per_atom": 1.9, "centre_eV": -2.3, "lower_mark_eV": -5.6, "upper_mark_eV": -0.4}, "Ru 4d": {"electrons_per_atom": 7.5, "centre_eV": -2.02, "lower_mark_eV": -4.3, "upper_mark_eV": -0.5}, "Si 3p": {"electrons_per_atom": 2.7, "centre_eV": -3.82, "lower_mark_eV": -5.2, "upper_mark_eV": -1.3}}, "states_at_the_fermi_level_per_eV_per_atom": 0.85, "mean_states_per_eV_per_atom_in_ranges_from_the_fermi_level": {"−1.5 to 0 eV": 1.36, "−0.3 to 0 eV": 1.07, "0 to 0.3 eV": 0.64, "0 to 1.5 eV": 0.17}, "shares_at_the_fermi_level_percent": {"Ru 4d": 62, "Sc 3d": 15, "Si 3p": 12, "the rest": 11}, "states_at_the_fermi_level_per_eV_per_atom_of_its_element": {"Sc 3d": 0.51, "Ru 4d": 1.06, "Si 3p": 0.42}}, "ground_state": {"method": "r²SCAN", "program": "our DFT code", "energy_above_hull_meV_per_atom": 47, "magnetic_order": "none"}, "notes_on_the_results": {"notes": ["Within 1.5 eV of the Fermi level the density of states, per eV and atom and averaged over about 0.1 eV, is highest (2.11) at −1.40 eV. It stays above half of that from −1.63 to −0.12 eV, which reaches beyond those 1.5 eV. Within 1.5 eV of the Fermi level it is lowest (0.008) at +1.40 eV."]}, "run_times": {"this_property": ["Our DFT code, r²SCAN single point with density of states (4 atoms, 10×10×10 k-mesh, 19×19×19 k-mesh for the density of states): 9 s on 4 vCPUs (AMD EPYC)."]}}